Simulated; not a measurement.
{"film": "amorphous In–Ga–Zn oxide (In:Ga:Zn = 1:1:4)", "defect": "one H in an oxygen vacancy", "method": "Plane-wave PAW DFT in VASP 6.6.1, with the potentials In_d, Ga_d_GW, Zn, O and H, at 450 eV, in a periodic amorphous cell of about 72 metal atoms, made self-consistent at the one k-point (¼, ¼, ¼). Each run begins with a rough one in PBEsol, which in a charged cell gives a BRMIX warning, as it starts from neutral atoms. Every run is a single point at a structure that r²SCAN relaxed in our DFT code, in a cell that a learned potential had quenched. A defect's structure is a minimum from a search about one site. It needn't be the lowest there, nor its charge the stable one. The cell has one defect for about 100 O, and a uniform background cancels any charge. Its O are matched to the perfect film's by the least movement, which also names any vacant site, and a distance from the defect is from the nearest of that site and its H. r²SCAN and LAK are meta-GGAs, and HSE06 is a screened hybrid. A shift is a core electron's binding energy, as XPS sees it, less its element's mean in the perfect cell. An initial-state shift has no hole, and is that of the depth of r²SCAN's 1s level, for the metals too. A shift with the hole comes from the cost in total energy of taking an electron from one atom's O 1s, In 3d, Ga 2p or Zn 2p shell and out of the cell, while the valence electrons relax, without spin, and the atoms and the other core electrons are held. That cost less the 1s level's depth is set against its mean over eight O, or two atoms of that metal, drawn at random from the perfect cell, and the difference is added to the initial-state shift. A defect's cell is aligned with the perfect one on the levels of the half of the atoms that lie furthest from the defect. The atoms described are any hydroxyl's O, the nearest metal to any H on metal and, where electrons are trapped, the nearby metal or pair of metals whose spheres gain most s electrons in r²SCAN. Beside an H, those must also match the metals that hold the electrons in our DFT code. If that leaves no O or no metal, the most changed one is added, which is that within 4 Å whose 1s level the defect moves most, up or down. In, Ga and Zn count as bonded to O within 2.65, 2.35 and 2.5 Å, and to H within 2.45, 2.2 and 2.25, and H to O within 1.3.", "film's_making": "The film is modelled by 6 cubic, periodic and stoichiometric cells of 156 atoms, with no surface and no hydrogen of their own. A learned potential cooled each from a melt, at 10 K/ps from 1,900 to 700 K, at no pressure. 2 more of this film's cells were dropped for beginning to crystallise. r²SCAN relaxed the cells to zero pressure, though a cube keeps a shear stress of about 1 GPa, and aged them: it put a vacancy (neutral, and +2) or a proton at each O, or a hydride beside each metal atom, relaxed, undid that and relaxed again, and kept any form that was over 0.04 eV lower with no O–O or metal–metal bond. A wider search can still find lower ones. A sputtered or ALD film isn't made so, and its structure may differ.", "known_errors": "An initial-state shift can have the wrong sign beside a defect: in our first 450 or so defects, r²SCAN's hole added 0.4 to 1.0 eV at a hydroxyl, and took 0.3 to 1.0 eV from a metal with trapped electrons, 0.2 ± 0.1 from a hydride's metal and 0.1 ± 0.2 from an O beside a vacancy. Beside a charged defect that was alone, with no free carriers, the shifts would be roughly 0.2 eV higher for each positive charge and lower for each negative one, which can be 100% of them, and that isn't added. The few drawn atoms leave the zero of the shifts with a hole unsure by about 0.04 eV, or 8% of a shift of 0.5 eV. In five defects' cells, a cutoff of 600 eV or four k-points moved r²SCAN's shifts by at most 0.01 eV, or 2% of their mean size. Between gases, such shifts were within about 5% of those of PySCF with all electrons, though each metal had only two or three gases. No larger cell was tried, and no second code has repeated a film.", "lab_check": "Against hydroxyls' measured O 1s shifts in eight crystalline hydroxides and oxyhydroxides, r²SCAN's were 14% (0.16 eV) off on average, mostly too small, which passes our bar of 25%. LAK's and HSE06's were 12% off. In amorphous InGaZnO₄, ZnGa₂O₄ and ZnAl₂O₄, seven separations of O 1s from a metal's line, less the same in that metal's own oxide, were 92% (0.23 eV) off in r²SCAN, which misses that bar, though the sources themselves scatter by 0.1 to 0.3 eV. The shifts of metal–metal bonds in GaSe and InSe had the right sign and were 33% too small, but are too few for a test. No shift at a vacancy or a hydride was checked.", "series": "XPS shifts: single H atoms in oxygen vacancies in amorphous In–Ga–Zn oxide (In:Ga:Zn = 1:1:4)", "cell": {"name": "cell 5, site 107", "atoms_with_no_defect": "In12 Ga12 Zn48 O84", "side_Å": 12.55, "film's_density_g/cm³": 5.7}, "charge": "+1", "hydrogen_is": "H on metal", "metals_about_the_vacant_site_in_the_perfect_film": "InGaZn2", "atoms_within_4_Å_of_the_defect_or_described_below,_by_their_numbers_in_this_cell,_xyz_in_Å": "the vacant site: 0.04 -0.23 -0.25; H 155: 0.00 0.00 0.00; Ga 15: -0.30 1.58 -0.29; Zn 28: 0.26 -0.56 1.72; In 3: -0.94 -1.84 -1.94; O 116: 0.95 -2.40 -1.25; Zn 68: 2.61 -0.83 -0.38; O 103: -2.12 1.79 -0.35; O 140: 2.16 -1.00 1.49; O 107: 0.48 2.67 0.98; O 85: 0.06 2.13 -2.04; O 95: -2.67 -0.91 -1.33; O 122: -0.53 -2.43 1.71; O 146: 2.67 0.95 -1.11; O 111: -0.53 0.58 3.01; O 87: -2.69 -0.36 1.54; Ga 13: -3.15 0.31 -0.07; O 99: -0.54 -0.72 -3.58; In 9: 0.46 -3.67 0.38; Zn 49: -0.28 2.58 2.78; Zn 62: -2.58 -2.22 1.73", "atoms": [{"line": "O 1s of atom 116", "is": "the most changed O within 4 Å", "neighbours_(and_how_many_O_each_metal_has)": "Zn at 1.96 Å (4 O), In at 2.09 Å (4 O), In at 2.12 Å (4 O), Zn at 2.45 Å (4 O)", "from_the_defect_Å": 2.56, "in_the_perfect_film": "Zn at 1.92 Å (4 O), In at 2.10 Å (4 O), In at 2.14 Å (5 O), Zn at 2.27 Å (5 O)", "moved_from_there_Å": 0.14, "initial-state_shift_in_r²SCAN_eV": 1.22, "of_which_the_change_from_the_perfect_film_eV": 0.42, "shift_with_the_hole_eV": {"r²SCAN": 0.91, "LAK": 0.92, "HSE06": 1.03}}, {"line": "Ga 2p of atom 15", "is": "the nearest metal to an H on metal", "neighbours": "O at 1.84, 1.85 and 1.87 Å; H at 1.64 Å; nearest metal Zn at 2.98 Å", "from_the_defect_Å": 1.64, "in_the_perfect_film": "O at 1.84, 1.84, 1.86 and 1.87 Å; nearest metal Zn at 2.97 Å", "moved_from_there_Å": 0.1, "initial-state_shift_in_r²SCAN_eV": 0.61, "of_which_the_change_from_the_perfect_film_eV": 0.52, "shift_with_the_hole_eV": {"r²SCAN": 0.38, "LAK": 0.39, "HSE06": 0.41}}], "other_atoms_within_4_Å": {"columns": "the atom (and its neighbours), its distance from the defect in Å, its initial-state shift in r²SCAN, and the change in that from the perfect film, in eV", "rows": ["Zn 28 (3 O and 1 H, was 4 O) 1.83 0.76 0.73", "In 3 (4 O, was 5 O) 2.54 0.77 0.48", "Zn 68 (4 O, was 5 O) 2.64 0.61 0.45", "O 103 (Ga2Zn) 2.80 -0.01 0.17", "O 140 (Zn4) 2.80 0.24 0.30", "O 107 (GaZn2) 2.89 0.09 0.04", "O 85 (InGaZn2) 2.95 0.43 0.13", "O 95 (InGaZn) 3.00 0.15 0.29", "O 122 (In2Zn2) 3.00 0.62 0.10", "O 146 (InZn2) 3.01 0.03 0.16", "O 111 (In2Zn2) 3.12 0.01 0.02", "O 87 (InGaZn) 3.12 -0.27 -0.02", "Ga 13 (4 O) 3.16 -0.22 0.10", "O 99 (In2Zn2) 3.42 0.21 0.19", "In 9 (4 O) 3.53 0.63 0.10", "Zn 49 (4 O) 3.80 0.21 0.00", "Zn 62 (4 O) 3.82 0.00 -0.03"]}, "initial-state_shifts_in_r²SCAN_of_the_cell's_83_O": {"mean_change_from_the_perfect_film_of_the_11_within_4_Å_eV": 0.16, "greatest_eV": {"here": 1.22, "at_the_same_sites_in_the_perfect_film": 0.85}, "number_over_+0.8_eV": {"here": 2, "at_the_same_sites_in_the_perfect_film": 1}}, "rough_addition_to_the_shifts_beside_the_defect_if_it_were_alone,_with_no_background_or_free_carriers,_as_a_point_charge_in_the_film's_calculated_static_permittivity_eV": 0.22, "mean_seconds_for_one_hole_on_16_vCPUs,_with_the_last_two_starting_from_r²SCAN's_orbitals": {"the start in PBEsol": 220, "r²SCAN": 429, "LAK": 471, "HSE06": 3184}, "run_times": ["r²SCAN ground state, with core levels and field gradients, in VASP, 2 runs (156 atoms): 602 to 691 s each on 16 vCPUs (AMD EPYC).", "single points with a core hole in r²SCAN, then LAK, then HSE06, in VASP, 2 runs (156 atoms): 3,434 to 5,176 s each on 16 vCPUs (AMD EPYC).", "LAK ground state, with core levels and field gradients, in VASP (156 atoms): 733 s on 16 vCPUs (AMD EPYC).", "HSE06 ground state, with core levels and field gradients, in VASP (156 atoms): 3,512 s on 16 vCPUs (AMD EPYC)."]}